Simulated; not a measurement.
{"formula": "RbGdSiS4", "space_group": "Pnma", "property": "electric field gradients and quadrupole couplings", "method": {"name": "r²SCAN+rVV10", "program": "dft", "known_error": "In our tests on 74 crystals, none a known magnet or with a U, 83 quadrupole couplings lay typically 10% from the measured ones, but small ones can be far off, and in four salts with nearly degenerate d orbitals Fe's Mössbauer splittings were mostly 1.6 to 3 times too large."}, "notes": ["The gradients are for atoms at rest. Vzz is the tensor's principal value of largest size. A coupling is the size of eQVzz/h, for the isotope's tabulated quadrupole moment Q (Stone, IAEA, INDC(NDS)-0833, 2021). A site's number counts its element's sites in the structure's order.", "Spin–orbit coupling is left out, which can move the gradients at and beside Gd. In our tests it moved some heavy elements' by next to nothing, and Bi's in Bi₂Se₃ by over half.", "The gradient at Gd is less sure than the known error says: in our tests on three metals, Gd's was 0.4 to 1.6 times the measured one.", "The gradients are those of the magnetic state, whose order, uneven filling of the orbitals or slight distortion can give a site a gradient or an asymmetry that the structure's symmetry forbids. Where it makes a site's atoms differ, the largest is given. An NQR line leaves out the hyperfine field of that order, which would split it.", "The remaining notes are on the crystal's structure and ground state.", "The gap in r²SCAN+rVV10 is typically 20 to 30% too narrow, by our tests.", "r²SCAN+rVV10 can choose the wrong magnetic order, or give one to a crystal that really has none."], "caution": "Some of these results are doubtful; see the notes after them.", "structure": {"cell": {"a": 16.907, "b": 6.577, "c": 6.362}, "sites": [["Rb", "4c", 0.2181, 0.25, 0.0222], ["Gd", "4c", 0.4756, 0.25, 0.2073], ["Si", "4c", 0.4131, 0.25, 0.7091], ["S", "4c", 0.0332, 0.25, 0.8843], ["S", "4c", 0.3373, 0.25, 0.4483], ["S", "8d", 0.1053, 0.4983, 0.413]], "relaxed_in": "r²SCAN+rVV10", "starting_structure": "a guess, made by putting other elements into another crystal's structure, and relaxing or resizing it with learned potentials"}, "values": {"sites": {"Rb": {"Vzz_1e21_V_per_m2": 3.08, "asymmetry": 0.09, "Vzz_axis": "along c", "isotope": "87Rb", "quadrupole_coupling_size_MHz": 9.94, "highest_NQR_line_MHz": 4.98}, "Gd": {"Vzz_1e21_V_per_m2": 12.6, "asymmetry": 0.89, "isotope": "155Gd", "quadrupole_coupling_size_MHz": 386, "highest_NQR_line_MHz": 217}, "Si": {"Vzz_1e21_V_per_m2": -1.06, "asymmetry": 0.32}, "S1": {"Vzz_1e21_V_per_m2": 8.19, "asymmetry": 0.05, "isotope": "33S", "quadrupole_coupling_size_MHz": 13.7, "highest_NQR_line_MHz": 6.88}, "S2": {"Vzz_1e21_V_per_m2": 9.99, "asymmetry": 0.34, "isotope": "33S", "quadrupole_coupling_size_MHz": 16.8, "highest_NQR_line_MHz": 8.54}, "S3": {"Vzz_1e21_V_per_m2": 8.17, "asymmetry": 0.04, "isotope": "33S", "quadrupole_coupling_size_MHz": 13.7, "highest_NQR_line_MHz": 6.86}}}, "ground_state": {"method": "r²SCAN+rVV10", "program": "dft", "energy_above_hull_meV_per_atom": 8, "magnetic_order": "antiferromagnetic", "kind_of_order_is_decided_in_this_method": false}, "notes_on_the_results": {"notes": ["Among the atoms of Rb, Vzz lies along 2 different directions.", "Where the asymmetry is near 1, Vzz's sign and axis say little.", "The remaining notes are on the crystal's structure and ground state.", "The crystal lies 8 meV per atom above another structure of this formula, one from our own calculations in space group P2_1.", "The magnetic order is undecided, since the lowest states are too close to rank with confidence."]}, "run_times": {"this_property": ["r²SCAN+rVV10 single point with electric field gradients (28 atoms, 60 k-points, spin-polarised): 88 s on 16 vCPUs (AMD EPYC)."]}}